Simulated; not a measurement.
{"defect": "interstitial In", "place": "2.8 Å into the amorphous InGa₃Zn₂O₈ from interface 1, amorphous InGa₃Zn₂O₈ under amorphous Al₂O₃", "stack": "amorphous Al₂O₃ on amorphous InGa₃Zn₂O₈", "series": ["interstitial In in a stack of amorphous Al₂O₃ on amorphous InGa₃Zn₂O₈, by its depth at interface 1, amorphous InGa₃Zn₂O₈ under amorphous Al₂O₃"], "model": "The clean cell has 270 atoms and is 11.0 × 11.0 Å in the plane. It repeats 14 Å of amorphous InGa₃Zn₂O₈ and 11 Å of amorphous Al₂O₃, with no vacuum. The periodic stack has 14 Å of amorphous InGa₃Zn₂O₈ and 11 Å of amorphous Al₂O₃, with two abrupt interfaces and no hydrogen. Both glasses were melted and quenched together, with walls to keep their cations from mixing, on the learned potential NEP89, and then annealed on the learned potential PET-MAD, while a restraint kept the layers from polarising along the normal. This one was chosen from 8 that r²SCAN relaxed, by their energies, gaps, built-in fields and odd coordinations. It was quenched as InGaZnO₄, and Ga then replaced half of the In, evenly in depth and on the sites with fewer neighbours. r²SCAN aged it by keeping whichever of 1022 local disturbances lowered it, and relaxed its atoms and its period at a fixed area. The glass rearranged on that replacement, with atoms moving by up to 2.2 Å, so a site may have other neighbours than in the InGaZnO₄ stack. It is one model of many possible local structures.", "method": "Plane-wave PAW DFT in our DFT code, with waves that fade out about a cutoff of 510 eV and end at 561, the one k-point (¼, ¼, ¼) and 0.01 eV of Gaussian smearing. The meta-GGA r²SCAN and the screened hybrid HSE06 each relaxed all the atoms, at a fixed lattice. The learned potential PET-MAD, which knows no charge, relaxed 82 starts near this site and proposed 32 forms. Rough neutral single points, and then the relaxed states' orbitals, suggested which charges could be stable with the Fermi level between about 0.0 and 3.1 eV on HSE06's scale below. No charge past ±4 was tried, nor past ±2 in a cell that differs from the clean one only by an O atom or an added H. r²SCAN relaxed the likeliest forms, and some that were built by rule, with the charge +3, +2, +1 or 0. In each charge that it held, it also relaxed any new form among the lowest two that another learned potential found from those forms and 32 or more distortions. That search had two rounds, whose starts and forms are counted together, repeats included. The second had more and other distortions, and handed up to twice as many forms to r²SCAN. HSE06 relaxed the lowest of them and further starts, with the charge +3, +2, +1 or 0. Each charge's lowest state was then solved again, in every functional, with a free spin and a search for lower electronic states. A charge counts only if it stays at the defect. Its periodic images are removed by this study's own solution of Komsa and Pasquarello's model, with a Gaussian charge and a fitted dipole between layers of calculated permittivity, lined up at the far atoms. As a check, HSE06 relaxed each state again in a cell of twice the area, without that search. A layer's band edges are calculated apart, in the same functional on a k-mesh, and lined up by the potential at its inner atoms. They are the bulk material's, and lack a thin layer's confinement, though a monolayer's are those of the lone sheet. A crystal's have r²SCAN's shift from spin–orbit coupling, which nothing else has, and a glass's lie in the tails of its bands. No energy has vibrations or temperature.", "known_errors": "Against 10 measured levels of dangling bonds at Si and SiC under SiO₂, HSE06 was 0.58 eV off on average (28% of the gap). That failed our check, as it did no better between like cases than predicting no change. On Si its +1/0 levels were on average 0.31 eV too low (28%), and its 0/−1 levels 0.13 eV too high (12%). On SiC those of a C adatom over a second-layer C, which may not be the measured centre, were 2.01 eV too high (62%). Against 46 measured levels of main-group defects in bulk crystals, placed in the middle of such stacks' channels, HSE06 gave a value for 43, and was 0.13 eV off on average (7% of the gap). That missed our marks, but beat predicting no change between like cases. Against 24 measured levels of transition metals placed likewise, HSE06 was 0.18 eV off on average (13% of the gap). That passed our check. Against 9 measured levels in insulators, which are less surely assigned, HSE06 gave a value for 7, and was 0.54 eV off on average (8% of the insulator's calculated gap), mostly too low. That missed our marks, but beat predicting no change between like cases. Against 36 measured valence offsets at insulators, HSE06 was 0.73 eV off on average (36% of their size), mostly too low. That missed our marks, but beat predicting no change between like cases. HSE06's isotropic hyperfine couplings were a median of 22% from 9 measured ones. That missed our marks, but beat predicting no change between like cases. A 4×4 k-mesh moved r²SCAN's formation energies of seven defects by up to 0.03 eV (about 1%) in a stack on Si that is 12 Å wide, and a Si vacancy's by 0.18 eV (about 5%) in one of 11 Å. The search for forms had one round unless the method says two, and it can miss a lower one, above all in a glass. After one round, a harder search put some charge over 0.1 eV lower in r²SCAN in 18 of 70 random defects, by 0.55 eV on average (19% of those formation energies) and up to 1.3. After two, a third round did so in 8 of 50 others, by 0.47 eV on average (23% of those formation energies) and up to 1.0. A state with fewer than two unpaired electrons had our DFT code's light search for lower electronic states, and its standard one lowered none of 180 such states. In 139 defects, VASP's r²SCAN levels on the same structures differed by 0.02 eV on average (0.8% of the first layer's HSE06 gap).", "notes": ["In HSE06 these atoms have left their sites in the clean stack, by up to 1.8 Å: in charge +3, O132. The energies and levels of such a charge include that rearrangement.", "A cell of twice the area moves HSE06's energy of charge +3 by +0.28 eV, so the values aren't converged to better than that.", "A level within about 1 eV of an edge of amorphous InGa₃Zn₂O₈ may be that of a carrier which the glass traps by itself, beside the defect.", "In HSE06 the valence band of amorphous Al₂O₃ reaches into the gap of amorphous InGa₃Zn₂O₈, to 0.24 eV, so a level or a Fermi level under that lies in that band.", "At a level outside the gap of amorphous InGa₃Zn₂O₈, one of the two charges would in time give its carrier to those bands. It stays at the defect here, since this thin cell's gap is wider or its own atoms hold it."], "conventions": "Edges, levels and orbitals count from each functional's own valence edge of amorphous InGa₃Zn₂O₈, where that layer comes nearest to the defect. A formation energy has the Fermi level there, and exchanges atoms with tetragonal In. A solid element has its r²SCAN structure, a dense k-mesh, and no spin unless it's Cr, Mn, Fe, Co or Ni. A hybrid's energy for a metal is a doubtful zero, as the program often warned there of an unstable state, and its search lowered Co and Ni by 0.1 to 0.3 eV an atom. Atoms keep their numbers in the clean stack. The near atoms' places count from the defect's centre, with z across the layers. Each is at its periodic image nearest that, so a bond may cross the cell's edge. An IAO charge is an atom's charge in our DFT code's intrinsic atomic orbitals. A distortion includes any shift of whole layers against each other, which so small a cell can exaggerate.", "band_edges_eV": {"HSE06": {"amorphous InGa₃Zn₂O₈": {"valence": 0.0, "conduction": 2.86}, "amorphous Al₂O₃": {"valence": 0.24, "conduction": 5.68}}, "HISS": {"amorphous InGa₃Zn₂O₈": {"valence": 0.0, "conduction": 3.81}, "amorphous Al₂O₃": {"valence": 0.18, "conduction": 6.69}}, "TASK": {"amorphous InGa₃Zn₂O₈": {"valence": 0.0, "conduction": 2.71}, "amorphous Al₂O₃": {"valence": 0.14, "conduction": 6.25}}, "r²SCAN": {"amorphous InGa₃Zn₂O₈": {"valence": 0.0, "conduction": 1.71}, "amorphous Al₂O₃": {"valence": 0.18, "conduction": 4.55}}}, "lowest held charges as the Fermi level rises through the gap of amorphous InGa₃Zn₂O₈": {"HSE06": ["+3", "+1"], "HISS": ["+3", "+1"], "TASK": ["+3", "+1"], "r²SCAN": ["+3"]}, "charge_transition_levels": [{"charges": "+3/+2", "eV": {"HSE06": 2.98, "HISS": 3.72, "TASK": 2.22, "r²SCAN": 1.99}, "against amorphous InGa₃Zn₂O₈": {"over the conduction edge": ["HSE06", "r²SCAN"], "in the gap": ["HISS", "TASK"]}, "in_HSE06": {"both_charges_can_be_the_lowest": false, "mass_weighted_distortion_angstrom_root_u": 14.4, "note": "The two charges differ in their bonds, so the distortion and any relaxation energy include that rebonding, which may have a barrier.", "from the edges of amorphous InGa₃Zn₂O₈, eV": {"over_valence": 2.98, "under_conduction": -0.12}, "from the edges of amorphous Al₂O₃, eV": {"over_valence": 2.74, "under_conduction": 2.7}, "at the fixed atoms of charge +2": {"vertical_level_eV": 1.66}, "eV in a cell of twice the area": 2.82}}, {"charges": "+3/+1", "eV": {"HSE06": 2.76, "HISS": 3.43, "TASK": 2.0, "r²SCAN": 1.84}, "against amorphous InGa₃Zn₂O₈": {"in the gap": ["HSE06", "HISS", "TASK"], "over the conduction edge": ["r²SCAN"]}, "in_HSE06": {"both_charges_can_be_the_lowest": true, "mass_weighted_distortion_angstrom_root_u": 19.9, "note": "The two charges differ in their bonds, so the distortion and any relaxation energy include that rebonding, which may have a barrier.", "from the edges of amorphous InGa₃Zn₂O₈, eV": {"over_valence": 2.76, "under_conduction": 0.1}, "from the edges of amorphous Al₂O₃, eV": {"over_valence": 2.51, "under_conduction": 2.92}, "eV in a cell of twice the area": 2.62}}, {"charges": "+2/+1", "eV": {"HSE06": 2.53, "HISS": 3.14, "TASK": 1.77, "r²SCAN": 1.7}, "against amorphous InGa₃Zn₂O₈": {"in the gap": ["HSE06", "HISS", "TASK", "r²SCAN"]}, "in_HSE06": {"both_charges_can_be_the_lowest": false, "mass_weighted_distortion_angstrom_root_u": 12.7, "note": "The two charges differ in their bonds, so the distortion and any relaxation energy include that rebonding, which may have a barrier.", "from the edges of amorphous InGa₃Zn₂O₈, eV": {"over_valence": 2.53, "under_conduction": 0.33}, "from the edges of amorphous Al₂O₃, eV": {"over_valence": 2.29, "under_conduction": 3.15}, "at the fixed atoms of charge +1": {"vertical_level_eV": 1.26, "relaxation_energy_eV": 1.27}, "eV in a cell of twice the area": 2.43}}], "U = E(q+1) + E(q−1) − 2E(q), in eV, by q": {"+2": {"HSE06": -0.45, "HISS": -0.58, "TASK": -0.44, "r²SCAN": -0.29}}, "charge_states": [{"charge": "+3", "formation_energy_eV": {"HSE06": -6.95, "HISS": -8.69, "r²SCAN": -4.63}, "in_HSE06": {"net_spin_moment_mu_B": 0, "atoms": [{"atom": "In271", "bonds_angstrom": {"O266": 2.063, "O216": 2.146, "O112": 2.226, "O246": 2.229, "O75": 2.31, "O85": 2.421}, "iao_charge": 1.22}, {"atom": "Ga3", "bonds_angstrom": {"O138": 1.808, "O266": 1.835, "O268": 1.874, "O132": 1.946}, "bond_angles_degrees": [86.1, 96.0, 97.4, 119.1, 124.5, 133.3], "iao_charge": 1.12, "iao_charge_in_the_clean_stack": 1.11}, {"atom": "O246", "bonds_angstrom": {"Ga18": 1.783, "Zn47": 1.823, "In271": 2.229}, "bond_angles_degrees": [97.4, 103.5, 139.9], "iao_charge": -0.97, "iao_charge_in_the_clean_stack": -0.91}, {"atom": "Ga24", "bonds_angstrom": {"O263": 1.818, "O195": 1.825, "O231": 1.847, "O91": 1.915}, "bond_angles_degrees": [90.5, 91.7, 102.1, 105.3, 115.5, 138.0], "iao_charge": 1.07, "iao_charge_in_the_clean_stack": 1.06}, {"atom": "O132", "bonds_angstrom": {"Ga10": 1.941, "Ga3": 1.946, "Zn41": 2.102, "In38": 2.234}, "bond_angles_degrees": [93.8, 99.2, 105.3, 108.3, 120.3, 131.0], "iao_charge": -0.87, "iao_charge_in_the_clean_stack": -0.92}, {"atom": "Ga32", "bonds_angstrom": {"O257": 1.865, "O80": 1.869, "O209": 1.87, "O256": 1.88}, "bond_angles_degrees": [81.2, 98.2, 102.6, 116.7, 119.3, 137.8], "iao_charge": 1.15, "iao_charge_in_the_clean_stack": 1.13}, {"atom": "O135", "bonds_angstrom": {"Al181": 1.765, "Ga34": 1.967, "Ga5": 2.01}, "bond_angles_degrees": [91.6, 131.1, 134.1], "iao_charge": -0.84, "iao_charge_in_the_clean_stack": -0.84}, {"atom": "In33", "bonds_angstrom": {"O237": 2.01, "O247": 2.052, "O243": 2.095, "O242": 2.257}, "bond_angles_degrees": [91.5, 96.4, 98.9, 107.4, 108.9, 141.0], "iao_charge": 1.18, "iao_charge_in_the_clean_stack": 1.18}], "new_bonds_angstrom": {"Ga3–O132": 1.95, "Ga10–O74": 2.18, "Ga11–O264": 2.19, "Ga29–O104": 2.16, "Ga34–O135": 1.97, "O75–In271": 2.31, "O85–In271": 2.42, "O112–In271": 2.23, "O216–In271": 2.15, "O246–In271": 2.23, "O266–In271": 2.06}, "broken_bonds_angstrom": {"Ga3–O246": 3.36, "Ga24–O132": 4.02, "Ga32–O135": 2.72, "In33–O224": 2.73, "Ga34–O195": 2.39, "In38–O266": 3.08}, "largest_move_of_a_host_atom_angstrom": {"within 5 Å": 1.78, "beyond": 0.69}, "included_correction_for_periodic_images_eV": 0.38, "near_atoms_angstrom": {"In271": [-0.48, 0.57, 0.34], "O75": [0.55, 0.62, -1.73], "O112": [1.55, 1.2, 0.99], "O85": [-2.0, -0.07, -1.43], "O216": [-0.35, 0.18, 2.44], "O193": [-1.01, -2.17, 0.92], "O266": [-1.04, 2.37, -0.51], "O246": [-2.61, 0.74, 0.97], "Ga6": [-1.12, 1.59, -2.21], "Ga11": [-0.06, -1.77, 2.46], "O70": [1.89, -2.31, -0.52], "Zn43": [0.04, -2.99, -0.5], "In31": [2.87, -0.85, 0.62], "O245": [-0.27, -2.06, -2.39], "Al179": [1.49, 0.75, 2.75], "In36": [1.62, -1.07, -2.6], "O106": [1.74, -1.22, 2.53], "Ga18": [-3.49, -0.16, -0.29], "Zn47": [-2.32, 0.71, 2.77], "Ga3": [-1.71, 3.9, 0.25], "O138": [-0.18, 4.46, 1.03], "O237": [2.67, 2.37, -3.63], "O242": [2.32, -0.52, -4.57], "In38": [-0.02, 4.61, -2.36], "O132": [-2.1, 4.46, -1.57], "O268": [-2.81, 4.22, 1.73], "O243": [-0.48, 0.92, -5.35], "In33": [1.5, 1.53, -5.03], "Zn41": [-3.77, 3.38, -2.25], "Ga10": [-2.51, -4.68, -1.95], "O263": [-1.8, -4.49, -3.8], "O195": [-1.39, 3.92, -5.97], "O247": [2.41, 1.83, -6.85], "Ga24": [-1.65, -5.37, -5.39], "O231": [-0.97, -4.38, -6.79], "O91": [-3.4, -5.31, -6.17], "Ga34": [-0.71, 3.94, -8.27], "O256": [-2.44, 4.5, -8.43], "Ga5": [-0.8, 1.84, -10.19], "O257": [-2.65, 2.17, -10.03], "O135": [-0.45, 3.81, -10.21], "Ga32": [-3.16, 3.97, -10.08], "O80": [-4.97, 4.41, -9.91], "Al181": [0.33, 4.84, -11.42], "O209": [-3.45, 4.7, -11.78]}}, "change of HSE06's formation energy in a cell of twice the area, eV": 0.28, "higher_forms_without_the_electronic_search": {"HSE06": [{"eV_higher": 0.17, "net_spin_moment_mu_B": 0, "new_bonds_angstrom": {"Ga3–O103": 2.05, "Ga34–O135": 1.97, "O75–In271": 2.17, "O85–In271": 2.26, "O112–In271": 2.15, "Al150–O236": 2.25, "O216–In271": 2.14, "O266–In271": 2.12}, "broken_bonds_angstrom": {"Ga24–O132": 3.06, "Ga32–O135": 2.67, "Ga34–O195": 2.41, "In38–O266": 2.94}}], "r²SCAN": [{"eV_higher": 0.16, "net_spin_moment_mu_B": 0, "new_bonds_angstrom": {"Ga3–O103": 2.06, "Ga29–O104": 2.27, "Ga34–O135": 2.08, "O75–In271": 2.17, "O85–In271": 2.28, "O112–In271": 2.18, "O216–In271": 2.15, "O266–In271": 2.15}, "broken_bonds_angstrom": {"Ga24–O132": 2.99, "Ga32–O135": 2.62, "In38–O266": 2.85}}, {"eV_higher": 0.49, "net_spin_moment_mu_B": 0, "new_bonds_angstrom": {"Ga3–O103": 2.28, "Ga34–O135": 2.19, "Ga39–O72": 1.97, "O70–In271": 2.18, "O75–In271": 2.15, "O85–In271": 2.24, "O112–In271": 2.22, "O216–In271": 2.17}, "broken_bonds_angstrom": {"Ga32–O135": 2.52, "Ga39–O70": 3.29}}]}}, {"charge": "+2", "formation_energy_eV": {"HSE06": -3.97, "HISS": -4.97, "r²SCAN": -2.64}, "in_HSE06": {"net_spin_moment_mu_B": 1, "atoms": [{"atom": "In271", "bonds_angstrom": {"O266": 2.17, "O112": 2.191, "O75": 2.213, "O216": 2.325, "O85": 2.409}, "iao_charge": 0.93}, {"atom": "Ga24", "bonds_angstrom": {"O263": 1.82, "O195": 1.844, "O231": 1.855, "O91": 1.92}, "bond_angles_degrees": [90.7, 90.8, 98.6, 102.6, 108.4, 149.5], "iao_charge": 1.08, "iao_charge_in_the_clean_stack": 1.06}, {"atom": "O132", "bonds_angstrom": {"Ga10": 1.862, "Zn41": 1.929, "In38": 2.091}, "bond_angles_degrees": [100.6, 112.8, 144.1], "iao_charge": -0.99, "iao_charge_in_the_clean_stack": -0.92}, {"atom": "Ga32", "bonds_angstrom": {"O257": 1.869, "O80": 1.873, "O209": 1.874, "O256": 1.882}, "bond_angles_degrees": [80.9, 98.4, 102.5, 116.3, 117.2, 139.2], "iao_charge": 1.14, "iao_charge_in_the_clean_stack": 1.13}, {"atom": "O135", "bonds_angstrom": {"Al181": 1.762, "Ga5": 1.992, "Ga34": 2.051}, "bond_angles_degrees": [91.4, 129.9, 134.4], "iao_charge": -0.84, "iao_charge_in_the_clean_stack": -0.84}, {"atom": "In38", "bonds_angstrom": {"O241": 2.068, "O132": 2.091, "O224": 2.117, "O110": 2.159, "O104": 2.213}, "iao_charge": 1.25, "iao_charge_in_the_clean_stack": 1.24}, {"atom": "O266", "bonds_angstrom": {"Ga6": 1.858, "Ga3": 1.891, "In271": 2.17}, "bond_angles_degrees": [88.5, 111.3, 143.2], "iao_charge": -0.8, "iao_charge_in_the_clean_stack": -0.84}], "new_bonds_angstrom": {"Ga3–O103": 2.09, "Ga29–O104": 2.19, "Ga34–O135": 2.05, "Ga39–O72": 2.22, "O75–In271": 2.21, "O85–In271": 2.41, "O112–In271": 2.19, "O216–In271": 2.32, "O266–In271": 2.17}, "broken_bonds_angstrom": {"Ga24–O132": 3.16, "Ga32–O135": 2.66, "In38–O266": 3.01}, "largest_move_of_a_host_atom_angstrom": {"within 5 Å": 0.96, "beyond": 0.84}, "hirshfeld_spins": {"In271": 0.32, "O112": 0.07, "O216": 0.07, "O75": 0.06}, "hyperfine_couplings_MHz": [{"atom": "In271", "isotope": "In-115", "isotropic": 6118.8, "principal_values": [6055.7, 6060.1, 6240.7]}, {"atom": "In31", "isotope": "In-115", "isotropic": 435.8, "principal_values": [425.9, 426.9, 454.5]}, {"atom": "O112", "isotope": "O-17", "isotropic": -81.1, "principal_values": [-105.0, -69.6, -68.9]}, {"atom": "O216", "isotope": "O-17", "isotropic": -71.9, "principal_values": [-95.0, -60.4, -60.2]}], "localised_orbitals": [{"eV": 2.09, "spin": "up", "filling": 1.0, "share_on_the_near_atoms": 0.74, "largest_shares": {"In271": 0.29, "O112": 0.07, "O216": 0.07, "O75": 0.07}}], "included_correction_for_periodic_images_eV": 0.19, "near_atoms_angstrom": {"In271": [-0.1, 0.46, 0.06], "O75": [0.67, 0.65, -2.0], "O112": [1.71, 1.27, 0.99], "O85": [-1.94, -0.1, -1.4], "O216": [-0.4, 0.32, 2.36], "O266": [-1.03, 2.29, -0.66], "O193": [-1.03, -2.28, 0.96], "Ga11": [-0.13, -1.56, 2.37], "Ga6": [-1.04, 1.56, -2.36], "In31": [2.87, -0.85, 0.6], "Zn43": [0.05, -3.01, -0.5], "O70": [1.96, -2.36, -0.57], "O245": [-0.22, -2.07, -2.37], "Al179": [1.51, 0.79, 2.73], "O106": [1.7, -1.16, 2.53], "O246": [-2.92, 1.23, 1.01], "In36": [1.7, -1.1, -2.66], "Ga18": [-3.38, -0.06, -0.23], "Ga3": [-2.13, 3.07, 0.67], "O241": [1.56, 3.88, -1.17], "O224": [-0.08, 2.73, -3.49], "O104": [-0.59, -4.49, -1.6], "In38": [0.01, 4.53, -2.38], "Zn41": [-3.64, 3.38, -2.36], "O132": [-2.08, 4.51, -2.51], "Ga10": [-2.46, -4.69, -2.24], "O263": [-1.75, -4.17, -3.99], "O110": [0.76, -5.23, -3.98], "O195": [-1.29, 3.98, -6.03], "Ga24": [-1.59, -5.31, -5.4], "O231": [-0.95, -4.36, -6.85], "O91": [-3.36, -5.32, -6.14], "Ga34": [-0.71, 3.96, -8.15], "O256": [-2.44, 4.54, -8.42], "Ga5": [-0.8, 1.89, -10.17], "O257": [-2.65, 2.2, -10.02], "O135": [-0.48, 3.85, -10.19], "Ga32": [-3.14, 4.01, -10.09], "O80": [-4.96, 4.41, -9.92], "Al181": [0.32, 4.85, -11.4], "O209": [-3.44, 4.72, -11.79]}}, "change of HSE06's formation energy in a cell of twice the area, eV": 0.11, "higher_forms_without_the_electronic_search": {"HSE06": [{"eV_higher": 0.19, "net_spin_moment_mu_B": 1, "new_bonds_angstrom": {"Ga3–O103": 2.21, "Ga39–O72": 2.24, "O75–In271": 2.21, "O85–In271": 2.39, "O112–In271": 2.22, "Al150–O236": 2.22, "O216–In271": 2.31}}], "r²SCAN": [{"eV_higher": 0.18, "net_spin_moment_mu_B": 1, "new_bonds_angstrom": {"Ga3–O103": 2.21, "O75–In271": 2.21, "O85–In271": 2.35, "O112–In271": 2.25, "O216–In271": 2.26}}]}}, {"charge": "+1", "formation_energy_eV": {"HSE06": -1.44, "HISS": -1.84, "r²SCAN": -0.94}, "in_HSE06": {"net_spin_moment_mu_B": 0, "atoms": [{"atom": "In271", "bonds_angstrom": {"O75": 2.218, "O112": 2.337, "O85": 2.472, "Ga11": 2.892}, "bond_angles_degrees": [71.2, 85.3, 92.0, 118.7, 150.0, 160.4], "iao_charge": 0.64}], "new_bonds_angstrom": {"Ga11–In271": 2.89, "Ga39–O72": 2.23, "O75–In271": 2.22, "O85–In271": 2.47, "O112–In271": 2.34}, "largest_move_of_a_host_atom_angstrom": {"within 5 Å": 0.29, "beyond": 0.17}, "localised_orbitals": [{"eV": 1.67, "spin": "both", "filling": 1.0, "share_on_the_near_atoms": 0.85, "largest_shares": {"In271": 0.34, "O112": 0.1, "O75": 0.07, "O193": 0.07}}], "included_correction_for_periodic_images_eV": 0.06, "near_atoms_angstrom": {"In271": [0.0, 0.0, 0.0], "O75": [0.64, 0.73, -2.0], "O112": [1.75, 1.13, 1.06], "O85": [-1.96, 0.03, -1.5], "O216": [-0.33, 0.25, 2.69], "Ga11": [-0.12, -1.6, 2.41], "O193": [-1.02, -2.5, 1.09], "Ga6": [-1.1, 1.63, -2.33], "In31": [2.86, -0.89, 0.65], "O246": [-2.65, 1.27, 0.92], "O70": [1.93, -2.41, -0.55], "Zn43": [-0.02, -3.12, -0.5], "O245": [-0.23, -2.1, -2.37], "Al179": [1.5, 0.73, 2.8], "In36": [1.7, -1.08, -2.69], "O106": [1.74, -1.27, 2.58], "Ga18": [-3.36, 0.02, -0.26]}}, "change of HSE06's formation energy in a cell of twice the area, eV": 0.01, "higher_forms_without_the_electronic_search": {"HSE06": [{"eV_higher": 0.16, "net_spin_moment_mu_B": 0, "new_bonds_angstrom": {"Ga3–O103": 2.12, "Ga29–O104": 2.15, "Ga34–O135": 2.08, "Ga39–O72": 2.17, "Zn49–O88": 2.23, "O75–In271": 2.28, "O112–In271": 2.26, "O266–In271": 2.25}, "broken_bonds_angstrom": {"Ga24–O132": 3.23, "Ga32–O135": 2.66, "In38–O266": 3.03}}], "r²SCAN": [{"eV_higher": 0.12, "net_spin_moment_mu_B": 0, "new_bonds_angstrom": {"Ga3–O103": 2.12, "Ga29–O104": 2.13, "Ga29–O261": 2.26, "Ga34–O135": 2.13, "Ga39–O72": 2.18, "O75–In271": 2.27, "O112–In271": 2.27, "O266–In271": 2.26}, "broken_bonds_angstrom": {"Ga24–O132": 3.17, "Ga32–O135": 2.59, "In38–O266": 2.95}}, {"eV_higher": 0.71, "net_spin_moment_mu_B": 0, "new_bonds_angstrom": {"Ga3–O103": 2.16, "Ga11–Zn44": 2.35, "Ga13–O75": 1.87, "Ga18–O75": 1.88, "Ga34–O135": 2.24, "In36–O85": 2.3, "Ga39–O72": 2.15, "Zn56–O85": 2.16, "O75–In271": 2.35, "O85–In271": 2.19, "O112–In271": 2.14, "O134–Al182": 2.27, "O193–In271": 2.06, "O216–In271": 2.21, "O246–In271": 2.44}, "broken_bonds_angstrom": {"Ga11–O106": 2.94, "Ga13–O85": 3.41, "Ga18–O85": 4.31, "In36–O75": 3.98, "Zn44–O193": 3.3, "Zn44–O253": 2.56, "Zn56–O75": 4.75}}]}}], "charges_tried_and_not_held": {"HSE06": {"0": "an electron lay in the stack's own empty states, wholly or in part"}, "r²SCAN": {"0": "an electron lay in the stack's own empty states, wholly or in part"}}, "agreement_of_the_functionals": {"formation_energies_of_one_sign": "3 of 3"}, "run_times": ["r²SCAN relaxation in our DFT code, 18 runs (270 to 271 atoms): 85 to 1,382 s each on 16 vCPUs (AMD EPYC, AMD EPYC 9755, Intel Xeon).", "search of the defect's forms with the learned potential PET-MAD, 2 runs (271 atoms): 562 to 596 s each on 16 vCPUs (AMD EPYC).", "r²SCAN single point with a search for lower states in our DFT code, 4 runs (270 to 271 atoms): 137 to 491 s each on 16 vCPUs (AMD EPYC, Intel Xeon).", "r²SCAN rough single points on the proposed forms in our DFT code, 6 runs (271 atoms): 103 to 402 s each on 16 vCPUs (AMD EPYC, AMD EPYC 9755, Intel Xeon).", "relaxations with a learned potential, and not DFT, 6 runs (271 atoms): 5 to 16 s each on one shared H100.", "r²SCAN single point with a search for lower states in our DFT code (271 atoms): 13 s on one H100.", "HSE06 relaxation in our DFT code, 2 runs (270 to 540 atoms): 25 to 29 s each on one H200.", "HSE06 single point with a search for lower states in our DFT code (270 atoms): 588 s on 32 vCPUs (AMD EPYC).", "HSE06 relaxation in our DFT code, 10 runs (271 to 541 atoms): 17 to 109 s each on one H100.", "HSE06 single point with a search for lower states in our DFT code, 5 runs (271 atoms): 37 to 78 s each on one H100.", "HISS single point with a search for lower states in our DFT code, 3 runs (271 atoms): 51 to 58 s each on one H100.", "HISS single point with a search for lower states in our DFT code (270 atoms): 559 s on 32 vCPUs (AMD EPYC).", "TASK single point with a search for lower states in our DFT code, 3 runs (271 atoms): 15 to 23 s each on one H100.", "TASK single point with a search for lower states in our DFT code (270 atoms): 145 s on 16 vCPUs (AMD EPYC).", "r²SCAN relaxation in our DFT code (270 atoms): 18 s on one H100."]}